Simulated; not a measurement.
{"material": "amorphous Zr₅₇Y₄₃ oxynitride with 16% N", "family": "amorphous high-κ oxides", "design": {"base": "Y", "second": "Zr", "second_percent": 57, "third": null, "third_percent": 0, "fourth": null, "fourth_percent": 0, "nitrogen": 16}, "nominal_atomic_percent": {"N": 9.97, "O": 52.34, "Y": 16.21, "Zr": 21.49}, "method": "One cell of this glass, which learned potentials quenched from the melt and DFT then relaxed. One cell's values scatter about the glass's. Springs kept the hot anions from pairing. So fast a quench leaves more disorder than a real glass has, and the composition may really crystallise or unmix. VASP then calculated the cells in r²SCAN+rVV10 at one k-point, without spin. A cell counts as relaxed if no force is over 0.15 eV/Å. A learned potential proposes how the ions follow a strain or a field, and directions in which it slides are pinned. That can leave one cell's modulus a fifth too high. The moduli are Voigt's averages, an upper bound. Neighbours are counted within 1.32 times the cation's usual distance to its three nearest anions, and their means are over the cations. The mean bond length averages each kind of bond's median. The formation energy is from the elements' crystals and molecules, whose runs had their own cutoff and k-meshes, with no correction. The electrons' responses are plain r²SCAN's. The spectrum is of independent electrons on a finer mesh, with the empty bands raised by HSE06's shift. Tauc's line is fitted where α is 30,000 to 200,000 per cm, and no gap is given where it ends well below the cells' lowest transitions. The index is at 633 nm, from ε∞ in a finite field, with that spectrum's dispersion.", "check_against_measurements": {"summary": "Against measurements on dense films and bulk glasses of oxides and oxynitrides, this method's mean error, and its root-mean-square error in a change, were: density 1% low and 5% (45 cases); Young's modulus 18% low and 21% (29 cases); index 1% high and 3% (34 cases); dielectric constant κ 3% low and 37% (76 cases); Tauc gap 13% low and 23% (31 cases, and 1 with no value). Over amorphous materials of all sorts, they were 1% high and 2% for 50 bond lengths, and 1% high and 13% for 53 coordination numbers. No formation energy or thermal conductivity was compared.", "properties": {"density": {"bar": "met", "least_change_taken_as_resolved": "12%"}, "Young's modulus": {"bar": "missed, with an error in a change of 21% (23% among films), against a bar of 11% and 64% for predicting no change", "least_change_taken_as_resolved": "26%"}, "refractive index": {"bar": "missed, with an error in a change of 4.1% among films, against a bar of 3.5% and 19% for predicting no change", "least_change_taken_as_resolved": "7%"}, "dielectric constant κ": {"bar": "missed, with an error in a change of 37% (45% among films), against a bar of 15% and 90% for predicting no change", "least_change_taken_as_resolved": "57%"}, "Tauc gap": {"bar": "missed, with an error in a change of 23%, against a bar of 9% and 39% for predicting no change", "least_change_taken_as_resolved": "26%"}, "mean bond length": {"bar": "missed, with an error in a change of 2.7% among films, against a bar of 2% and 22% for predicting no change", "least_change_taken_as_resolved": "4%"}, "mean coordination number": {"bar": "missed, with an error in a change of 13% (15% among films), against a bar of 10% and 69% for predicting no change", "least_change_taken_as_resolved": "17%"}}}, "known_limit": "In the comparison with measurements, five of nine films with much La or Zr had a calculated κ of 1.6 to 1.8 times the measured one, though two of LaLuO₃ had a third too little. So a rise in κ that comes from adding either may not be real.", "atoms_in_the_cell": {"N": 10, "O": 51, "Y": 16, "Zr": 21}, "density_g_per_cm3": 5.487, "youngs_modulus_gpa": 124.984, "mean_coordination": 6.432, "mean_bond_length_angstrom": 2.235, "formation_energy_ev_per_atom": -3.378, "static_dielectric_constant": 25.082, "refractive_index": 2.257, "tauc_gap_ev": 3.625, "bulk_modulus_gpa": 112.327, "shear_modulus_gpa": 47.538, "electronic_dielectric_constant": 4.852, "hse06_gap_between_levels_at_gamma_ev": 3.773, "failures": [], "structure_from_the_learned_potential": {"cubic_cell_side_angstrom": 10.944, "positions_angstrom": {"N": [[3.334, 6.429, 2.776], [1.069, 8.237, 5.026], [4.646, 8.839, 3.221], [2.699, 10.204, 6.52], [4.705, 9.208, 0.467], [0.847, 8.021, 2.138], [4.212, 1.009, 8.345], [1.293, 1.741, 7.778], [4.03, 1.564, 4.567], [2.87, 6.007, 5.603]], "O": [[4.074, 0.889, 1.473], [9.392, 9.338, 3.8], [9.92, 3.303, 7.155], [8.573, 3.719, 5.046], [4.597, 8.19, 6.483], [7.324, 8.762, 5.836], [1.167, 5.153, 0.117], [8.555, 4.621, 0.649], [6.24, 5.926, 6.323], [7.944, 9.378, 1.309], [10.482, 10.914, 2.03], [5.932, 0.867, 10.275], [8.802, 6.585, 6.542], [0.025, 5.697, 8.223], [2.342, 10.284, 2.655], [6.362, 0.379, 2.929], [2.691, 3.182, 2.469], [3.394, 9.534, 9.001], [1.774, 10.557, 10.795], [3.028, 7.03, 0.02], [2.815, 2.081, 10.628], [0.768, 8.31, 7.989], [10.566, 7.446, 10.296], [5.025, 3.631, 8.893], [8.358, 0.707, 4.747], [5.543, 6.465, 8.877], [8.148, 1.071, 0.819], [5.998, 9.14, 8.667], [0.889, 0.467, 4.704], [0.697, 5.108, 2.678], [7.839, 3.38, 8.909], [3.235, 3.31, 6.494], [9.974, 0.224, 6.967], [10.04, 10.603, 9.747], [7.449, 2.939, 2.599], [10.938, 5.641, 5.234], [10.24, 2.537, 2.851], [8.492, 8.921, 8.146], [6.784, 7.094, 3.402], [2.387, 4.61, 8.672], [3.06, 7.0, 8.337], [5.428, 4.109, 0.872], [10.717, 2.321, 10.908], [6.594, 3.184, 6.641], [6.185, 0.458, 6.509], [7.861, 0.756, 8.39], [8.086, 6.188, 8.767], [1.048, 3.123, 4.953], [6.321, 6.726, 0.71], [9.072, 5.792, 3.02], [5.293, 4.264, 3.984]], "Y": [[4.296, 5.253, 7.393], [6.712, 4.993, 10.094], [10.218, 1.732, 5.426], [9.852, 1.83, 8.835], [6.884, 5.083, 2.384], [3.151, 4.865, 1.161], [4.861, 6.954, 4.553], [10.916, 9.477, 0.435], [8.678, 7.421, 4.543], [5.977, 1.963, 1.223], [10.44, 6.118, 1.169], [6.62, 2.277, 4.631], [1.065, 4.349, 6.777], [7.688, 10.304, 10.044], [1.15, 10.46, 8.461], [1.501, 1.506, 1.41]], "Zr": [[4.277, 10.882, 3.226], [2.398, 8.067, 6.595], [6.855, 7.484, 7.47], [8.092, 10.487, 6.632], [8.488, 10.849, 2.717], [3.436, 3.566, 4.317], [2.364, 1.212, 5.938], [10.238, 4.358, 3.919], [6.143, 1.989, 8.242], [1.541, 6.511, 3.988], [4.442, 7.941, 9.755], [3.91, 0.095, 10.441], [6.189, 8.381, 1.796], [1.498, 6.303, 9.492], [8.204, 4.435, 7.028], [9.205, 2.757, 1.168], [3.01, 8.261, 1.82], [4.645, 10.176, 7.268], [0.582, 9.624, 3.661], [9.82, 7.351, 8.285], [2.962, 2.636, 8.747]]}}, "structure_relaxed_by_dft": {"cubic_cell_side_angstrom": 10.913, "positions_angstrom": {"N": [[3.323, 6.39, 2.754], [1.084, 8.195, 5.001], [4.621, 8.789, 3.215], [2.71, 10.17, 6.465], [4.712, 9.181, 0.457], [0.826, 7.99, 2.138], [4.196, 0.997, 8.309], [1.283, 1.753, 7.744], [4.046, 1.577, 4.554], [2.861, 5.924, 5.568]], "O": [[4.049, 0.867, 1.465], [9.361, 9.34, 3.828], [9.881, 3.296, 7.095], [8.485, 3.779, 5.019], [4.597, 8.126, 6.473], [7.287, 8.749, 5.809], [1.159, 5.121, 0.12], [8.52, 4.591, 0.652], [6.273, 5.88, 6.312], [7.967, 9.347, 1.298], [10.476, 10.887, 2.039], [5.915, 0.872, 10.235], [8.789, 6.609, 6.53], [0.023, 5.671, 8.203], [2.331, 10.251, 2.646], [6.342, 0.333, 2.905], [2.693, 3.174, 2.469], [3.375, 9.501, 8.945], [1.774, 10.512, 10.761], [3.009, 7.02, 0.016], [2.812, 2.073, 10.598], [0.76, 8.285, 7.947], [10.543, 7.427, 10.268], [5.007, 3.624, 8.888], [8.325, 0.738, 4.741], [5.529, 6.441, 8.849], [8.127, 1.068, 0.805], [5.982, 9.13, 8.639], [0.904, 0.473, 4.691], [0.668, 5.072, 2.668], [7.827, 3.369, 8.885], [3.244, 3.295, 6.488], [9.975, 0.193, 6.937], [10.022, 10.594, 9.709], [7.409, 2.902, 2.604], [10.892, 5.632, 5.23], [10.165, 2.488, 2.908], [8.468, 8.907, 8.127], [6.768, 7.079, 3.393], [2.389, 4.601, 8.653], [3.053, 6.966, 8.301], [5.413, 4.095, 0.876], [10.691, 2.316, 10.898], [6.541, 3.187, 6.635], [6.176, 0.468, 6.485], [7.863, 0.764, 8.359], [8.064, 6.172, 8.75], [1.064, 3.14, 4.926], [6.322, 6.708, 0.709], [9.044, 5.786, 3.004], [5.269, 4.291, 3.987]], "Y": [[4.299, 5.228, 7.372], [6.692, 4.978, 10.074], [10.207, 1.728, 5.402], [9.814, 1.887, 8.826], [6.871, 5.06, 2.394], [3.15, 4.826, 1.141], [4.853, 6.909, 4.526], [10.873, 9.454, 0.44], [8.659, 7.404, 4.527], [5.939, 1.954, 1.212], [10.396, 6.099, 1.163], [6.554, 2.275, 4.644], [1.061, 4.341, 6.768], [7.684, 10.284, 10.013], [1.058, 10.448, 8.408], [1.527, 1.478, 1.436]], "Zr": [[4.269, 10.83, 3.227], [2.396, 8.046, 6.582], [6.839, 7.475, 7.452], [8.084, 10.461, 6.602], [8.468, 10.849, 2.719], [3.409, 3.6, 4.32], [2.386, 1.221, 5.914], [10.189, 4.342, 3.927], [6.128, 1.976, 8.234], [1.526, 6.476, 3.971], [4.429, 7.923, 9.708], [3.883, 0.089, 10.386], [6.193, 8.369, 1.785], [1.493, 6.284, 9.476], [8.14, 4.446, 6.99], [9.182, 2.742, 1.191], [3.002, 8.225, 1.811], [4.647, 10.14, 7.226], [0.578, 9.6, 3.653], [9.787, 7.322, 8.263], [2.959, 2.634, 8.723]]}}, "run_times": ["melt and quench on the learned potential PET-MAD-S 1.6 (with VASP's single points, to correct its pressure), 6 runs (98 to 101 atoms): 4,679 to 12,428 s each on 4 vCPUs (AMD EPYC, Intel Xeon).", "r²SCAN+rVV10 relaxation in VASP, 6 runs (98 to 101 atoms): 347 to 766 s each on 16 vCPUs (AMD EPYC, Intel Xeon).", "r²SCAN response to a field in VASP, 4 runs (98 to 101 atoms): 1,832 to 5,606 s each on 16 vCPUs (AMD EPYC).", "r²SCAN+rVV10 force constants in VASP, 4 runs (98 to 101 atoms): 519 to 761 s each on 16 vCPUs (AMD EPYC).", "r²SCAN+rVV10 elastic constants in VASP, 6 runs (98 to 101 atoms): 1,021 to 10,115 s each on 16 vCPUs (AMD EPYC, Intel Xeon).", "HSE06 levels in VASP, 4 runs (98 to 101 atoms): 352 to 600 s each on 16 vCPUs (AMD EPYC).", "r²SCAN optical spectrum in VASP, 4 runs (98 to 101 atoms): 903 to 2,769 s each on 16 vCPUs (AMD EPYC, Intel Xeon)."]}